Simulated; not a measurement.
{"formula": "SrY2PdO5", "space_group": "P4/mbm", "property": "Bader charges", "method": {"name": "r²SCAN, with Bader's analysis of the density", "program": "our DFT code", "known_error": "In our tests on over 100 crystals, our DFT code's and VASP's mean charges of an element differed by 0.01 e in the median, and by about 0.3 e at most, in perchlorates, where our DFT code's match a calculation with all the electrons."}, "notes": ["Sites are numbered by element in the order of the structure's list, and are given only where an element's atoms differ by 0.05 e or more.", "A Bader charge is not an oxidation state: in a salt it's usually smaller, and in an alloy it also counts how the atoms share the space.", "Our own script averages the atoms' charges, and gives any maximum of the density on a bond between two like atoms of a non-metal or metalloid to those atoms.", "The remaining notes are on the crystal's structure and ground state.", "In our tests on compounds of Rh, Ir, Pd, Pt or Au with oxygen or a halogen, the gap in r²SCAN was typically 30 to 50% narrower than HSE06's, which may itself be too wide."], "structure": {"cell": {"a": 6.458, "c": 5.795}, "sites": [["Sr", "2a", 0, 0, 0], ["Y", "4h", 0.173, 0.673, 0.5], ["Pd", "2d", 0, 0.5, 0], ["O", "2b", 0, 0, 0.5], ["O", "8k", 0.3556, 0.8556, 0.2542]], "relaxed_in": "r²SCAN", "starting_structure": "a calculated one from the Alexandria database"}, "values": {"mean_charges_e": {"Sr": 1.62, "Y": 2.19, "Pd": 0.73, "O": -1.34}, "charges_of_unlike_sites_e": {"O1": -1.47, "O2": -1.31}, "mean_basin_volumes_Å3": {"Sr": 17.1, "Y": 11.8, "Pd": 16.2, "O": 12.8}}, "ground_state": {"method": "r²SCAN", "program": "our DFT code", "energy_above_hull_meV_per_atom": 56, "magnetic_order": "none"}, "run_times": {"this_property": ["Our DFT code, r²SCAN single point with Bader charges (18 atoms, 160 k-points): 18 s on 4 vCPUs (AMD EPYC)."]}}